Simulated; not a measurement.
{"formula": "MgUF5", "space_group": "C2/c", "property": "Bader charges", "method": {"name": "r²SCAN+U (U = 1 eV on uranium), with Bader's analysis of the density", "program": "our DFT code", "known_error": "In our tests on over 100 crystals, our DFT code's and VASP's mean charges of an element differed by 0.01 e in the median, and by about 0.3 e at most, in perchlorates, where our DFT code's match a calculation with all the electrons."}, "notes": ["A Bader charge is not an oxidation state: in a salt it's usually smaller, and in an alloy it also counts how the atoms share the space.", "Our own script averages the atoms' charges, and gives any maximum of the density on a bond between two like atoms of a non-metal or metalloid to those atoms.", "The values leave out spin–orbit coupling.", "The remaining notes are on the crystal's structure and ground state.", "The ground state's moments on uranium are the spins alone, without the orbital moments that spin–orbit coupling brings. The real moments on uranium, and their order, may be quite different, or they may vanish.", "In our tests on UO₂, CeO₂ and CeF₃, the gap in r²SCAN+U was about 1 to 3 eV too narrow (against the measured gaps in Chen and Kaltsoyannis, J. Phys. Chem. C 126, 11426, 2022; Lukens et al., Chemical Science, 2023; and Itoh et al., Journal of Luminescence, 2009).", "With spin–orbit coupling a gap in r²SCAN+U is usually too narrow, so it needn't be nearer the real one than the gap without.", "r²SCAN+U can choose the wrong magnetic order, or give one to a crystal that really has none."], "caution": "The crystal's structure or ground state is in some doubt; see the notes after the results.", "values": {"mean_charges_e": {"Mg": 1.8, "U": 2.4, "F": -0.84}, "mean_basin_volumes_Å3": {"Mg": 4.5, "U": 20.2, "F": 16.8}}, "structure": {"cell": {"a": 9.244, "b": 6.667, "c": 7.905, "beta": 115.04}, "sites": [["Mg", "4a", 0, 0, 0], ["U", "4e", 0, 0.4472, 0.25], ["F", "4e", 0, 0.0793, 0.25], ["F", "8f", -0.0004, 0.2976, 0.9663], ["F", "8f", 0.2317, 0.0018, 0.6152]], "relaxed_in": "r²SCAN+U (U = 1 eV on uranium)", "starting_structure": "a calculated one from the Alexandria database"}, "ground_state": {"method": "r²SCAN+U", "program": "our DFT code", "energy_above_hull_meV_per_atom": 108, "magnetic_order": "ferromagnetic", "kind_of_order_is_decided_in_this_method": false}, "notes_on_the_results": {"notes": ["The remaining notes are on the crystal's structure and ground state.", "The magnetic order is undecided, since the lowest states are too close to rank with confidence.", "The gap depends on the order: in r²SCAN+U and on the same k-points, another state, with opposed spins and no net moment, has a gap that is 0.08 eV wider."]}, "run_times": {"this_property": ["Our DFT code, r²SCAN+U single point with Bader charges (14 atoms, 192 k-points, spin-polarised): 39 s on 16 vCPUs (Intel Xeon)."]}}